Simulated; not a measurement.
{"title": "Selective deposition: Ru(EtCp)₂ [bis(ethylcyclopentadienyl)ruthenium] on a layer of the inhibitor BuCHCH₂ [1-hexene] on bare Cu(111)", "layer": {"each_molecule_binds_by": "BuCHCH₂ → C₆H₁₁* + ½ H₂", "molecules_in_the_full_cell": 4, "molecules_per_nm2": 2.7, "note": "The layer is taken as given here, whether or not it would form and last at a process's temperature."}, "notation": "A star marks what is bound to the surface, and an inhibitor's group is written as its formula in square brackets.", "series": [{"series": "Selective deposition: Ru(EtCp)₂ [bis(ethylcyclopentadienyl)ruthenium] on a layer of BuCHCH₂ [1-hexene] on each surface", "what_changes": "the surface"}, {"series": "Selective deposition: each precursor on a layer of BuCHCH₂ [1-hexene] on bare Cu(111)", "what_changes": "the precursor"}, {"series": "Selective deposition: Ru(EtCp)₂ [bis(ethylcyclopentadienyl)ruthenium] on a layer of each inhibitor on bare Cu(111)", "what_changes": "the inhibitor"}], "method": {"slab": "The slab was cut from the bulk crystal, with 4 atomic layers. The lowest 2 are held at the bulk's places. Its pattern was then repeated in a wider cell. Learned potentials proposed the layer's packing. For this record DFT relaxed all but the 54 held atoms of the slab's 176 (Cu₁₀₈C₂₄H₄₄), in a periodic cell of 13.08 by 13.08 Å at 120° (1.48 nm²) that is 30 Å high. Those atoms and that height are the full layer's.", "dft": "Plane-wave PAW DFT, with a cutoff of 510 eV (around which the plane waves fade out), a 2×2 mesh of k-points shifted from Γ by 0.5 and 0.5 of a step, Gaussian smearing of 0.2 eV and a dipole correction. Each gas is one molecule in a box, at the same cutoff. Structures were converged on r²SCAN+rVV10's own forces, to 0.05 eV/Å, or at worst 0.1, unless a doubt says otherwise, by our optimiser, in which a learned potential only chooses the next point. Each energy is then a single point with a search for lower electronic states, magnetic ones included. The values in optB88-vdW and rev-vdW-DF2 are such single points on r²SCAN+rVV10's structures, and not those methods' own minima or saddles.", "search": "The structures were proposed by the potential PET-MAD (PET-MAD-S 1.6, learned from r²SCAN without spin), with D3(BJ) added. For binding, the whole precursor was dropped on the layer from up to 28 starts, and the lowest were briefly annealed with the layer. A reaction's own start counts as bound too, unless the potential's way in to it has a hump that would hinder it. A lower start behind such a hump is noted, or listed as a reaction if it binds by over 1.8 eV. Each search's energies count from the lowest, in DFT, of a few forms of the layer alone, among them any lower one that it had itself made. These reactions were searched, unless a note says otherwise: up to three sorts with the face itself, at the roomiest places that the layer leaves, and the likeliest of a few sorts of attack on the inhibitor. For each, the precursor was lowered into the layer from up to 28 starts, held with its bonds half made, and annealed. The lowest structures were climbed to saddles, or scanned along those bonds. Where the top was low, the precursor was also drawn back out by stages, to look for a higher point on its way in. DFT then converged the best path's top and its products, but didn't follow the path between them. A saddle has a negative curvature in DFT along the reacting bonds, and may have soft unstable motions besides. Where none was reached, the top is a structure that springs held, without the springs' energy, which can lie above or below the true saddle. Where the way in has a top too, the values are for the one whose free energy at 500 K is estimated to be higher, and each rate takes whichever is higher by its own method and temperature. A second learned potential also annealed some of the best structures, and its structure is used where DFT found that clearly lower. A lower pose or path, or another reaction altogether, may exist.", "states": "All of these are r²SCAN+rVV10's, unless a key names another method. An atom's number is its place in the cell, and a bonded neighbour is any atom within about 1.3 times the sum of the covalent radii, which at a saddle can be a mere contact. Energies count from the surface before the step, with any arriving gas far away. The dipole is the whole cell's, and is positive where its positive end is on top. The room above a site is the mean distance to the inhibitors' nearest heavy atom from points 1.5, 3 and 4.5 Å above it, each counted up to 6 Å. Positions are those of the precursor and the atoms that hold it, with the vacuum along +z.", "rates": "Rates are by transition-state theory, from each named method's energies on r²SCAN+rVV10's structures, with a value for each temperature. The spread is the range of the methods' logarithms. rev-vdW-DF2 and optB88-vdW are close kin, so their agreement shows little. Gases are ideal, with their translation, rigid rotation, symmetry number and spin. Estimated vibrations come from a rule of ours, which turns a gas's rigid motions into soft vibrations and is fitted to calculated ones, so their prefactors are only typical ones. On 919 calculated states, most of them outside that fit, it misses the free energy's thermal part by 12% on average (about 13-fold in a rate at 280 °C), and by far more with bulky ligands, so it's shifted to match a like calculated state where there is one. For a bulky precursor that is bonded or reacting on an insulator's layer, that shift instead comes from fits of ours to how tightly its structure is held, made on about 4,000 calculated states. With each face left out in turn, they miss those states' thermal part by 5% on average (about threefold in a rate at 250 °C). They're less sure in the most crowded states, and at a top that is no saddle. On a conductor's layer the same fits are used, and are less sure, since they were made on insulators. They're corrected there by half of their mean miss on the clean face, for that precursor or else for others. Every site is taken to cover 0.2 nm², to match the calculated one, to ignore its neighbours and to trap each molecule that strikes it while it's empty. Desorption follows from that by detailed balance. “At once” marks a constant over kT/h, about 10¹³ s⁻¹, where this theory fails and no spread is given. A reaction's rate is how fast an unreacted site is converted for good, if that were its only reaction. A product can fall back until its by-product leaves, or until a further step uses it up, which is assumed to take a second. Only the time that a site spends unreacted is counted, so a rate can exceed that step's. An H atom that splits off an arriving molecule on a metal is assumed not to return. The rate includes the wait for a molecule, so it can't exceed the collisions, and methods that all reach that limit may still differ on the barrier. Tunnelling, other conformers and a weakly bound molecule's free gliding are left out, so the spread isn't the whole error. These are single steps on an ideal face, and not rates of growth."}, "known_errors": ["This method's transition states missed our check against measurements: r²SCAN+rVV10 put 18 of 19, mostly of small molecules on silicon and metals, lower against the gas than experiments do, and was off by 0.38 eV on average (76% of their mean size, or 3.7 decades in a rate at 250 °C), and rev-vdW-DF2 by 0.30 eV (59%). A second check judged r²SCAN+rVV10's mean errors by pass marks that we fixed beforehand. Its measurements are mostly of small molecules, and its desorptions mostly of weakly bound ones, near 200 K. The 55 free-energy barriers to desorption from metals were 22% off, mostly too high, which passes, but is no better than guessing one value for all (rev-vdW-DF2 was 30% off, mostly too low, and misses). Without Au and Ag r²SCAN+rVV10's error is 32%, which would miss. The 31 on bare oxides and graphite were 18% off, which passes (rev-vdW-DF2 was 29% off, and misses). The 20 prefactors of desorption were 1.5 decades off, mostly too high, which only just passes, but is no better than guessing one value for all. The 16 free-energy barriers to a first reaction on metals were 26% off, mostly too low, which misses (rev-vdW-DF2 was 26% off, mostly too low, and misses). The 14 free-energy barriers to a layer's decomposition on metals were 51% off, mostly too high, which misses, and is no better than guessing one value for all (rev-vdW-DF2 was 50% off, and misses). The worst was four times too high, in a perfect layer that left its fragments no free site, and 3 more layers gave no value. The 10 chances that a precursor reacts at a collision were 4.2 decades off, too high in 8, which misses, and is no better than guessing one value for all (rev-vdW-DF2 was 4.0 decades off, too high in 8, and misses). About half of those references are our estimates from the dose that saturates a face, whereas the calculation is for its best site. The 12 chances that H₂ or CH₄ reacts at a collision with a metal were 1.6 decades off, too high in 12, which passes (rev-vdW-DF2 was 1.0 decades off, too high in 10, and passes). The 43 full layers' densities were 27% off, which misses. On metals the outcome was right for 42 of 43 molecules that react on heating, and 18 of 27 that leave whole, which misses. Another 5 of its slowest cases hadn't ended. No rate was checked for a precursor of Mo, Ru or Hf, on a native oxide, or for any precursor on a layer.", "The layer is one packing in a small periodic cell, on an ideal slab, and a missing molecule repeats in every cell. A real layer has a range of gaps, and boundaries and dirt, and can spread aside to make room. A co-reactant can also change it, as by hydrolysing a silane's remaining ligands. So these numbers don't say whether a real film grows. No barrier in a layer has been checked against a measurement.", "Forty cases on layers were searched again, from another seed and with twice the effort. In r²SCAN+rVV10, 76 bound states moved by 0.06 eV on average (5% of the binding), and three were lower by 0.2 to 0.9 eV. 126 reactions' tops moved by 0.15 eV (13% of their mean distance from the gas's level): 12 were lower by 0.2 to 1.3 eV, and 14 higher by 0.2 to 1.0. So the fastest rate at 250 °C moved over a hundredfold on 17 of 75 faces. Both searches share their potentials and their rules for sites, and can miss the same path.", "Outside the rates, energies are electronic ones, extrapolated to no smearing, with no zero-point, thermal or entropy terms and no spin–orbit coupling. They hold for this slab and coverage, and the slab's size wasn't varied for this case.", "These are calculated steps on ideal slabs, and no forecast of whether or where a film grows, even where the methods agree. A rule that we built on such steps called 22 of 50 published cases of selective deposition rightly (44%), where always saying “no selectivity” gets 25."], "on_the_full_layer": {"the_layer_alone": {"room_above_the_roomiest_site_Å": 2.9, "work_function_eV": 3.57, "dipole_e_Å": 1.14}, "binding": {"value": {"quantity": "adsorption energy of the whole precursor, which is negative where it binds", "eV": {"r²SCAN+rVV10": -0.9, "optB88-vdW": -1.1, "rev-vdW-DF2": -0.77}, "agreement": "The slab's 3 methods with dispersion agree on the sign, and span 0.33 eV, or 37% of r²SCAN+rVV10's value."}, "held_by": "no bond or hydrogen bond, going by distances", "shortest_distances_Å": {"its C to an inhibitor's H": 2.55}, "height_of_its_Ru_above_the_undisturbed_layer's_highest_heavy_atom_Å": 1.5, "bader_charge_of_the_bound_molecule_e": 0.0}, "reactions": [{"sort": "scission of its Ru–EtCp bond", "equation": "Ru(EtCp)₂ → Ru(EtCp)* + EtCp*", "outcome": "Its products didn't keep their bonds as DFT relaxed them."}, {"sort": "scission of one of its C–H bonds", "equation": "Ru(EtCp)₂ → C₁₄H₁₇Ru* + H*, by C–H scission"}], "not_searched": ["No attack on the inhibitor was searched, since none of the usual sorts suits it and this precursor."], "rates": {"celsius": [150, 250, 350], "gas_pressure_Pa": 10, "log10_collisions_with_a_site_per_second": [4.2, 4.1, 4.1], "the_whole_molecule": {"vibrations": "estimated", "entropy_of_adsorption_J_per_mol_K_at_250_C_and_1_bar": -198, "desorption": {"log10_prefactor_per_second_at_250_C": 18.2, "arrhenius_activation_energy_eV_at_250_C": {"r²SCAN+rVV10": 0.79, "rev-vdW-DF2": 0.66, "optB88-vdW": 0.99}, "log10_rate_constant_per_second": {"r²SCAN+rVV10": [8.8, 10.7, 11.9], "rev-vdW-DF2": [10.4, 11.9, 12.9], "optB88-vdW": [6.5, 8.8, 10.3], "spread": [3.9, 3.1, 2.6]}}, "log10_share_of_sites_taken_if_it_did_not_react": {"r²SCAN+rVV10": [-4.7, -6.5, -7.8], "rev-vdW-DF2": [-6.2, -7.8, -8.8], "optB88-vdW": [-2.3, -4.6, -6.2], "spread": [3.9, 3.2, 2.6]}}, "reactions": [{"equation": "Ru(EtCp)₂ → C₁₄H₁₇Ru* + H*, by C–H scission"}]}}, "on_the_layer_with_one_molecule_missing": {"the_layer_alone": {"room_above_the_roomiest_site_Å": 4.3, "work_function_eV": 3.72, "dipole_e_Å": 1.02}, "binding": {"doubts": ["Some of these results are doubtful; see the notes after them."], "value": {"quantity": "adsorption energy of the whole precursor, which is negative where it binds", "eV": {"r²SCAN+rVV10": -1.24, "optB88-vdW": -1.41, "rev-vdW-DF2": -1.04}, "agreement": "The slab's 3 methods with dispersion agree on the sign, and span 0.37 eV, or 30% of r²SCAN+rVV10's value."}, "held_by": "no bond or hydrogen bond, going by distances", "shortest_distances_Å": {"its C to the face's Cu": 2.76}, "height_of_its_Ru_above_the_undisturbed_layer's_highest_heavy_atom_Å": -0.3, "bader_charge_of_the_bound_molecule_e": -0.03, "notes_on_the_results": {"doubts": ["The search moved inhibitors by up to 2.3 Å across the face, and the energies include that. No barrier to those moves was calculated, so the layer may block more than this shows."]}}, "reactions": [{"sort": "scission of its Ru–EtCp bond", "equation": "Ru(EtCp)₂ → Ru(EtCp)* + EtCp*"}, {"sort": "scission of one of its C–H bonds", "equation": "Ru(EtCp)₂ → C₁₄H₁₇Ru* + H*, by C–H scission", "outcome": "DFT converged a saddle. On the way in between the inhibitors, the potential found no hump that lay above both its own top of the reaction and a level 1.1 eV under the gas.", "doubts": ["Some of these results are doubtful; see the notes after them."], "values": [{"quantity": "energy of the saddle, from the layer and the gas apart", "eV": {"r²SCAN+rVV10": 0.1, "optB88-vdW": 0.12, "rev-vdW-DF2": 0.36}, "agreement": "The slab's 3 methods with dispersion agree on the sign, and span 0.26 eV, about a value near zero."}, {"quantity": "barrier, from the bound precursor to the saddle", "eV": {"r²SCAN+rVV10": 1.34, "optB88-vdW": 1.54, "rev-vdW-DF2": 1.4}, "agreement": "The slab's 3 methods with dispersion span 0.20 eV, or 15% of r²SCAN+rVV10's value."}, {"quantity": "that top less the same reaction's on the clean face, each from its own reactants apart, in its own cell and at its own best site, which needn't be the same one", "eV": {"r²SCAN+rVV10": 0.14, "optB88-vdW": -0.05, "rev-vdW-DF2": 0.02}, "agreement": "The slab's 3 methods with dispersion disagree on the sign, and span 0.19 eV, or 136% of r²SCAN+rVV10's value."}, {"quantity": "reaction energy with all the products on the surface, from the layer and the gas apart", "eV": {"r²SCAN+rVV10": -0.93, "optB88-vdW": -0.72, "rev-vdW-DF2": -0.5}, "agreement": "The slab's 3 methods with dispersion agree on the sign, and span 0.43 eV, or 46% of r²SCAN+rVV10's value."}], "states": [{"state": "the reaction's top", "energy_eV": 0.1, "lengths_Å": {"C166–H175": 1.67, "H175–Cu87": 1.62, "C166–Cu88": 2.98}, "height_of_its_Ru_above_the_undisturbed_layer's_highest_heavy_atom_Å": -1.2, "bonded_neighbours_Å": {"Cu87": "H175 1.62, C166 1.99, 9 Cu at 2.47 to 2.59", "Cu88": "9 Cu at 2.45 to 2.56", "C166": "C165 1.44, C167 1.44, Cu87 1.99, Ru160 2.24", "H175": "Cu87 1.62"}, "bader_charges_e": {"Cu87": 0.16, "Cu88": 0.07, "C166": -0.29, "H175": -0.06}, "work_function_eV": 3.34, "dipole_e_Å": 1.33}, {"state": "the products on the surface", "energy_eV": -0.93, "lengths_Å": {"C166–H175": 5.12, "H175–Cu87": 3.92, "C166–Cu88": 2.38}, "height_of_its_Ru_above_the_undisturbed_layer's_highest_heavy_atom_Å": -1.5, "bonded_neighbours_Å": {"Cu87": "C166 2.02, 9 Cu at 2.51 to 2.66", "Cu88": "9 Cu at 2.48 to 2.55", "C166": "C167 1.46, C165 1.46, Cu87 2.02, Cu92 2.21, Ru160 2.22", "H175": "Cu83 1.70, Cu103 1.73, Cu86 1.74"}, "bader_charges_e": {"Cu87": 0.16, "Cu88": 0.11, "C166": -0.43, "H175": -0.32}, "work_function_eV": 3.35, "dipole_e_Å": 1.32}], "positions_Å": {"the reaction's top": "Cu87 2.94 2.53 12.25; Cu88 5.07 3.76 12.12; Ru160 1.80 2.84 15.98; C161 3.76 3.73 16.26; C162 3.89 2.31 16.37; C163 4.50 1.54 17.50; C164 5.99 1.29 17.25; C165 3.49 1.75 15.12; C166 3.17 2.81 14.20; C167 3.28 4.03 14.95; H168 4.00 4.44 17.04; H169 4.36 2.09 18.43; H170 3.98 0.59 17.61; H171 6.13 0.71 16.33; H172 6.45 0.74 18.07; H173 6.53 2.24 17.13; H174 3.53 0.70 14.88; H175 1.75 2.60 13.34; H176 3.08 5.03 14.56; C177 -0.21 1.99 15.78; C178 0.29 1.71 17.09; C179 0.42 0.37 17.73; C180 -0.88 -0.06 18.42; C181 0.52 2.97 17.73; C182 0.17 4.02 16.83; C183 -0.28 3.41 15.61; H184 -0.48 1.27 15.02; H185 0.69 -0.37 16.97; H186 1.23 0.39 18.46; H187 -1.71 -0.10 17.70; H188 -1.16 0.65 19.20; H189 -0.78 -1.04 18.87; H190 0.89 3.10 18.74; H191 0.24 5.08 17.02; H192 -0.59 3.93 14.71"}, "notes_on_the_results": {"doubts": ["Its saddle wasn't followed down to the reactants and the products."]}}], "not_searched": ["No attack on the inhibitor was searched, since none of the usual sorts suits it and this precursor."], "rates": {"celsius": [150, 250, 350], "gas_pressure_Pa": 10, "log10_collisions_with_a_site_per_second": [4.2, 4.1, 4.1], "the_whole_molecule": {"vibrations": "estimated", "entropy_of_adsorption_J_per_mol_K_at_250_C_and_1_bar": -198, "desorption": {"log10_prefactor_per_second_at_250_C": 18.2, "arrhenius_activation_energy_eV_at_250_C": {"r²SCAN+rVV10": 1.13, "rev-vdW-DF2": 0.92, "optB88-vdW": 1.3}, "log10_rate_constant_per_second": {"r²SCAN+rVV10": [4.8, 7.4, 9.1], "rev-vdW-DF2": [7.2, 9.3, 10.7], "optB88-vdW": [2.7, 5.7, 7.7], "spread": [4.5, 3.6, 3.0]}}, "log10_share_of_sites_taken_if_it_did_not_react": {"r²SCAN+rVV10": [-0.7, -3.2, -5.0], "rev-vdW-DF2": [-3.0, -5.2, -6.7], "optB88-vdW": [0.0, -1.6, -3.6], "spread": [3.0, 3.6, 3.1]}}, "reactions": [{"equation": "Ru(EtCp)₂ → Ru(EtCp)* + EtCp*"}, {"equation": "Ru(EtCp)₂ → C₁₄H₁₇Ru* + H*, by C–H scission", "note": "By r²SCAN+rVV10 at 150 °C its H could return within a second, so its rate holds only if that H is carried off.", "vibrations": "estimated", "over_its_transition_state_from_the_bound_molecule": {"log10_prefactor_per_second_at_250_C": 13.7, "arrhenius_activation_energy_eV_at_250_C": {"r²SCAN+rVV10": 1.16, "rev-vdW-DF2": 1.22, "optB88-vdW": 1.36}, "log10_rate_constant_per_second": {"r²SCAN+rVV10": [-0.1, 2.5, 4.3], "rev-vdW-DF2": [-0.8, 1.9, 3.8], "optB88-vdW": [-2.5, 0.6, 2.7], "spread": [2.4, 1.9, 1.6]}}, "log10_reverse_rate_constant_per_second": {"r²SCAN+rVV10": [1.0, 3.3, 4.9], "rev-vdW-DF2": [3.0, 4.9, 6.2], "optB88-vdW": [3.2, 5.0, 6.3], "spread": [2.2, 1.7, 1.4]}, "log10_chance_that_a_colliding_molecule_reacts_before_it_leaves": {"r²SCAN+rVV10": [-4.9, -4.8, -4.8], "rev-vdW-DF2": [-8.0, -7.4, -6.9], "optB88-vdW": [-5.2, -5.1, -5.0], "spread": [3.1, 2.6, 2.1]}, "log10_rate_per_site_per_second_if_it_were_the_only_reaction": {"r²SCAN+rVV10": [-0.8, -0.7, -0.7], "rev-vdW-DF2": [-3.9, -3.3, -2.8], "optB88-vdW": [-2.5, -1.0, -0.9], "spread": [3.1, 2.6, 2.1]}}]}}, "run_times": ["annealing of the layer with the learned potential PET-MAD and D3(BJ), 2 runs (159 to 176 atoms): 923 to 1,181 s each on 16 vCPUs (AMD EPYC).", "search for the precursor's poses on the layer with the learned potential PET-MAD and D3(BJ), 2 runs (192 to 209 atoms): 1,128 to 1,341 s each on 16 vCPUs (AMD EPYC).", "search for the precursor's reaction in the layer with the learned potential PET-MAD and D3(BJ), 4 runs (192 to 209 atoms): 3,889 to 4,112 s each on 16 vCPUs (AMD EPYC, Intel Xeon).", "r²SCAN+rVV10 relaxation of a molecule in the DFT code, with the learned potential PET-MAD choosing the steps (33 atoms): 253 s on 16 vCPUs (AMD EPYC).", "r²SCAN+rVV10 single point of a molecule in the DFT code, with a search for lower electronic states (33 atoms): 33 s on 16 vCPUs (AMD EPYC).", "r²SCAN+rVV10 relaxation, with the learned potential PET-MAD choosing the steps, 21 runs (159 to 209 atoms): 106 to 1,806 s each on 16 vCPUs (AMD EPYC, Intel Xeon).", "anneals by molecular dynamics, and relaxations with a learned potential, and not DFT, 8 runs (192 to 209 atoms): 155 to 209 s each on one shared H100.", "r²SCAN+rVV10 single point, with a search for lower electronic states, 10 runs (159 to 209 atoms): 1,086 to 4,562 s each on 16 vCPUs (AMD EPYC, Intel Xeon).", "r²SCAN+rVV10 search for a saddle in the DFT code, with the learned potential PET-MAD choosing the steps, 6 runs (192 to 209 atoms): 593 to 1,758 s each on 16 vCPUs (AMD EPYC, Intel Xeon).", "rev-vdW-DF2 single point, with a search for lower electronic states, 10 runs (159 to 209 atoms): 641 to 2,499 s each on 16 vCPUs (AMD EPYC, Intel Xeon).", "optB88-vdW single point, with a search for lower electronic states, 10 runs (159 to 209 atoms): 594 to 3,697 s each on 16 vCPUs (AMD EPYC, Intel Xeon).", "rev-vdW-DF2 single point of a molecule in the DFT code, with a search for lower electronic states (33 atoms): 31 s on 16 vCPUs (Intel Xeon).", "optB88-vdW single point of a molecule in the DFT code, with a search for lower electronic states (33 atoms): 23 s on 16 vCPUs (AMD EPYC)."]}